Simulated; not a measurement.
{"step": "CH3N(C)CH2CNCH2* → CH3N(C)CH2CNCH* + H*", "face": "Co(0001)", "about": "Part of a network of reactions for the thermal atomic layer deposition of Co on itself. The slab was cut from the crystal at rev-vdW-DF2's lattice (a = 2.478, c = 4.003 Å), and is 6.0 Å thick, with its lowest 50% of atoms held. It's a magnet in rev-vdW-DF2, with up to 1.7 μB on an atom, and the learned potentials that proposed its structures take no spin. In rev-vdW-DF2's tests of this slab with Cl, CO and an adatom, a finer k-mesh than the energies' moved an energy of adsorption by up to 0.02 eV (1.2%), a wider cell (where the site was the same) by 0.01 eV (0.7%), and more held layers by 0.02 eV (0.9%), where the percentages are of those energies' mean size. r²SCAN+rVV10 makes the clean slab a stronger magnet than rev-vdW-DF2 does (1.80 μB an atom against 1.67), and can stand apart on it: counted from CH₄ and H₂, it puts a C atom 0.67 eV higher, against at most 0.13 on the pure metals without spin.", "method": "Plane-wave PAW DFT in our DFT code. rev-vdW-DF2 made the structures and vibrations, from starts that learned potentials proposed, and r²SCAN+rVV10, optB88-vdW and RPBE are single points on those structures. optB88-vdW is close kin to rev-vdW-DF2, so their agreement shows little, and RPBE has no dispersion, so it binds large fragments too weakly. A star marks what is adsorbed. Each fragment is alone in its cell on a clean face, where a film that grows is crowded and rough. Energies are electronic, with no zero-point energy unless they say so. The slab is Co64, with its lowest 32 atoms held, in a cell of 0.85 nm² by 22.5 Å, with a dipole correction. Its k-mesh is 2×2 shifted for structures and 3×3 shifted for energies, which are extrapolated from a Gaussian smearing of 0.2 eV. Each energy had a search for lower electronic states. rev-vdW-DF2's also tested for a magnet, and the other methods have spin only where it found one. Wavenumbers are with the slab held still, so by the reduced mass the stretch of a bond to one of its atoms is too low, by up to about half where that atom is much the lighter. Reactants and products are each at their lowest found, and apart, from runs that aren't among those timed here. Atoms count as bonded within 1.22 times the sum of their covalent radii plus 0.1 Å, and hollows of different stacking aren't told apart.", "search": "The learned potential PET-MAD began 18 scans and 40 guesses with the bonds half made, and refined the lowest, which it also tried at 24 other places. Another learned potential climbed from 32 copies of the lowest tops. DFT tried 4 of the lowest paths, and a lower one may exist. Moves between sites and conformers are taken to be faster than the step. One calculator jumped between all these structures, which is the likely cause of any warning on its trajectory's energy.", "known_errors": ["Against 15 barriers of small molecules on Ru, Rh, Ir and NiAl, derived from measurements (three are those of functionals that match molecular beams, one of them RPBE), the mean absolute error was 0.41 eV (46% of the mean size) in rev-vdW-DF2, 0.50 (55%) in r²SCAN+rVV10, 0.35 (39%) in optB88-vdW and 0.16 (18%) in RPBE. On average rev-vdW-DF2 put the 7 from the gas 0.56 eV (77%) too low, the 5 splittings on the surface 0.29 eV (31%) too low and the 3 recombinations 0.28 eV (22%) too high. In rev-vdW-DF2, 29 differences between them of over 0.2 eV (0.87 on average) were 58% off, and 86% had the right sign. So rev-vdW-DF2 missed our pass mark (0.2 eV and 25%, with differences under 50% off and 85% right in sign). RPBE met it. Trends between faces are barely tested. No measured case had a halogen, a precursor or a large ligand, or was on Mo or a silicide.", "A random 162 steps were searched again on PET-MAD alone, about three times as hard and from another seed. In rev-vdW-DF2 its top was over 0.1 eV lower (about 14% of a typical barrier) in 24, and that much higher in 11. Only 10 of the lower ones were converged saddles that lead to the products, and those were at most 0.5 eV lower.", "As a test of the program alone, VASP made r²SCAN+rVV10 single points on the same structures for 1099 steps of smaller fragments without spin. Its barriers differed from our DFT code's by a mean 0.004 eV (0.6% of their mean size), and by at most 0.03."], "outcome": "The top is a saddle that was converged on DFT's forces, with a negative curvature along its mode. DFT relaxations from its two sides gave the structures before and after it. Those could stop at 0.05 eV/Å, so either may be a shelf and no true minimum.", "top_above_the_reactants_eV": {"rev-vdW-DF2": 0.56, "r²SCAN+rVV10": 0.53, "optB88-vdW": 0.66, "RPBE": 0.65, "range": "0.13 eV, 22% of their mean size (0.13 eV without RPBE)"}, "reaction_energy_eV": {"rev-vdW-DF2": -0.01, "r²SCAN+rVV10": -0.16, "optB88-vdW": 0.08, "RPBE": 0.01, "range": "0.24 eV, of values near zero (0.24 eV without RPBE)", "signs": "differ"}, "rates": {"about": "By transition-state theory, at kT/h over the highest in free energy of the top and the two sides, with no tunnelling, diffusion or count of equivalent paths. Where two fragments meet, a constant is per site, and is to be multiplied by both coverages. The adsorbate's atoms vibrate harmonically on a rigid slab, with imaginary modes and those under 50 cm⁻¹ raised to that, which understates the entropy of what is loosely bound.", "°C": [200, 300, 400], "forward": {"rev-vdW-DF2_zero_point_change_to_the_top_eV": -0.18, "rev-vdW-DF2_prefactor_over_the_top_at_300_°C_per_s": "1.0e+13", "log10_rate_constant_per_s": {"rev-vdW-DF2": [8.8, 9.6, 10.2], "r²SCAN+rVV10": [9.2, 9.9, 10.4], "optB88-vdW": [7.8, 8.8, 9.5], "RPBE": [7.9, 8.9, 9.5], "range": [1.4, 1.1, 0.9], "range_without_RPBE": [1.4, 1.1, 0.9]}}, "backward": {"rev-vdW-DF2_zero_point_change_to_the_top_eV": -0.02, "rev-vdW-DF2_prefactor_over_the_top_at_300_°C_per_s": "1.1e+13", "log10_rate_constant_per_s": {"rev-vdW-DF2": [7.1, 8.2, 8.9], "r²SCAN+rVV10": [5.8, 7.1, 8.0], "optB88-vdW": [7.0, 8.1, 8.9], "RPBE": [6.4, 7.6, 8.5], "range": [1.3, 1.1, 0.9], "range_without_RPBE": [1.3, 1.1, 0.9]}}}, "in_rev-vdW-DF2": {"apart": {"CH3N(C)CH2CNCH2*": "C to 3 Co; C to 2 Co; N to 2 Co; C to 1 Co", "CH3N(C)CH2CNCH*": "C to 3 Co (×2); C to 2 Co; N to 1 Co", "H*": "H to 3 Co"}, "along_the_path": {"before": {"eV_against_the_top_on_the_structures_mesh": -0.35, "parting_C12–H13_Å": 1.14, "bonded": "C to 3 Co (×3); N to 1 Co"}, "top": {"eV_against_the_top_on_the_structures_mesh": 0.0, "parting_C12–H13_Å": 1.62, "bonded": "C to 3 Co (×3); N to 1 Co; H to 1 Co"}, "after": {"eV_against_the_top_on_the_structures_mesh": -0.51, "parting_C12–H13_Å": 2.76, "bonded": "C to 3 Co (×3); N to 1 Co; H to 3 Co"}}, "at_the_top": {"bonds_to_the_slab_Å": {"C1–Co(s)": [1.8, 1.85, 1.99], "C10–Co(s)": [1.95, 2.11, 2.31], "N11–Co(s)": [2.04], "C12–Co(s)": [1.91, 2.07, 2.23], "H13–Co(s)": [1.53]}, "own_bonds_Å": {"C1–N2": 1.34, "N2–C3": 1.45, "N2–C7": 1.45, "C7–C10": 1.53, "C10–N11": 1.39, "N11–C12": 1.37}, "bader_charge_e": -1.11, "bader_charges_e": {"C1": 0.02, "N2": -1.13, "C3": 0.34, "C7": 0.36, "C10": 0.1, "N11": -1.06, "C12": 0.12}, "work_function_eV": {"clean": 5.21, "with_it": 3.99}, "d_band_centre_of_the_bonded_atoms_when_clean_eV": -1.39, "moment_of_the_cell_μB": {"clean": 106.89, "with_it": 102.66}, "largest_move_of_a_slab_atom_Å": 0.15, "wavenumbers_cm-1": "787i 66 113 118 152 192 213 231 271 321 339 367 409 446 490 523 562 660 804 869 929 964 1035 1068 1086 1138 1167 1202 1234 1248 1368 1395 1419 1425 1482 1798 2834 2886 2919 2924 2984 3031", "structure_Å": "C1 0.00 0.00 1.21; N2 0.36 -0.46 2.42; C3 1.18 0.26 3.37; H4 1.96 -0.41 3.78; H5 0.57 0.64 4.21; H6 1.66 1.10 2.85; C7 -0.35 -1.67 2.83; H8 0.34 -2.33 3.39; H9 -1.19 -1.40 3.50; C10 -0.91 -2.39 1.61; N11 -1.97 -3.20 2.01; C12 -2.18 -4.45 1.49; H13 -0.83 -5.34 1.54; H14 -2.93 -5.02 2.08; Co(s) -1.20 -0.91 0.13; Co(s) 1.33 -0.85 -0.01; Co(s) 0.05 1.36 0.02; Co(s) -2.51 -2.99 0.05; Co(s) 0.10 -3.01 0.05; Co(s) -1.16 -5.18 0.06; Co(s) -3.68 -5.15 0.00"}}, "doubts": ["Some of these results are doubtful; see the notes after them."], "notes_on_the_results": {"doubts": ["CH3N(C)CH2CNCH2* changes the cell's moment by -4.2 μB in rev-vdW-DF2, but by -1.8 in r²SCAN+rVV10, so their magnetic states may differ.", "CH3N(C)CH2CNCH* changes the cell's moment by -3.9 μB in rev-vdW-DF2, but by -1.9 in r²SCAN+rVV10, so their magnetic states may differ.", "The top changes the cell's moment by -4.2 μB in rev-vdW-DF2, but by -2.1 in r²SCAN+rVV10, so their magnetic states may differ."]}, "run_times": ["a search for a fragment's poses with the learned potential PET-MAD (78 atoms): 758 s on 16 vCPUs (AMD EPYC).", "a search for a step's saddles with the learned potential PET-MAD (78 atoms): 985 s on 16 vCPUs (AMD EPYC).", "rev-vdW-DF2 search for a saddle and its ends in our DFT code, with the learned potential PET-MAD choosing the steps, 2 runs (78 atoms): 659 to 1,865 s each on 16 vCPUs (AMD EPYC, Intel Xeon).", "rev-vdW-DF2 relaxation of a slab in our DFT code (64 atoms): 82 s on 16 vCPUs (Intel Xeon).", "rev-vdW-DF2 single point on a slab in our DFT code, with a search for lower electronic states, 3 runs (64 to 78 atoms): 138 to 294 s each on 16 vCPUs (AMD EPYC, Intel Xeon).", "r²SCAN+rVV10 single point on a slab in our DFT code, with a search for lower electronic states, 2 runs (64 to 78 atoms): 241 to 265 s each on 16 vCPUs (AMD EPYC).", "optB88-vdW single point on a slab in our DFT code, with a search for lower electronic states, 2 runs (64 to 78 atoms): 277 to 402 s each on 16 vCPUs (Intel Xeon).", "RPBE single point on a slab in our DFT code, with a search for lower electronic states, 2 runs (64 to 78 atoms): 124 to 194 s each on 16 vCPUs (AMD EPYC).", "searches for saddles and their ends with a learned potential, and not DFT (78 atoms): 17 s on one shared H100.", "rev-vdW-DF2 force constants of an adsorbate by finite differences in our DFT code, 3 runs (78 atoms): 537 to 1,264 s each on 16 vCPUs (AMD EPYC, Intel Xeon)."]}